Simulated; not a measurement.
{"formula": "Ir4Ge5", "space_group": "P-4c2", "property": "point defect", "of": {"defect": "Ir vacancy", "site": ["Ir", "4i", 0, 0.5, 0.3237]}, "method": {"name": "r²SCAN supercell at one k-point, searched from several starting structures in PBEsol, corrected for its size, and set against HSE06's band edges", "program": "VASP 6.6.1, with our DFT code for the band edges and the permittivity, and pydefect 0.10.1 for the correction", "known_error": "This sort of defect wasn't checked systematically, but donors' levels deeper than 0.1 eV were 0.4 eV from measured ones on average, and anion vacancies' 0.6 eV; formation energies were 0.5 eV off for Schottky and Frenkel pairs, nearly all in halides, and a like calculation of neutral oxygen vacancies was 0.8 eV off."}, "notes": ["The band edges are HSE06's, by our DFT code, 0.4 eV apart. Aligned by the mean electrostatic potential, HSE06's valence-band top lies 0.08 eV below r²SCAN's, and its conduction-band bottom 0.12 eV above r²SCAN's, whose gap is 0.22 eV with the supercell's settings. These values leave out spin–orbit coupling, which narrows the ground state's gap by 0.02 eV. Unless it is said below, a deep level stays put while those edges move, so its depth changes by that edge's shift.", "The remaining notes are on the crystal's structure and ground state.", "In an intermetallic compound, boride, carbide or silicide of a transition metal, the gap in r²SCAN can be too wide as well as too narrow."], "caution": "Some of these results are doubtful; see the notes after them.", "values": {"stable_charges": null, "transition_levels": null, "formation_energy_with_fermi_level_at_valence_band_top_eV": null, "formation_energy_with_fermi_level_in_mid_gap_eV": null}, "structure": {"cell": {"a": 5.643, "c": 18.365}, "sites": [["Ir", "2a", 0, 0, 0.25], ["Ir", "2c", 0, 0, 0], ["Ir", "4h", 0.5, 0.5, 0.1361], ["Ir", "4i", 0, 0.5, 0.0557], ["Ir", "4i", 0, 0.5, 0.3237], ["Ge", "4e", 0.3222, 0.3222, 0.25], ["Ge", "8j", 0.1465, 0.2252, 0.6448], ["Ge", "8j", 0.1961, 0.341, 0.4445]], "relaxed_in": "r²SCAN", "starting_structure": "a calculated one from the Materials Project"}, "ground_state": {"method": "r²SCAN", "program": "our DFT code", "energy_above_hull_meV_per_atom": 0, "magnetic_order": "none"}, "notes_on_the_results": {"notes": ["Charges from +3 to −1 were calculated, in a supercell of 144 atoms whose images lie 11.3 Å apart. There, at one mean-value k-point, away from Γ, VASP relaxed 13 defect structures with PBEsol, and then, with r²SCAN, the best at each charge that the defect held. A relaxation stops, often at its first step in the second functional, once it is predicted to gain under 4 meV more in the first or 8 meV in the second, and that gain is counted. One that runs out of steps may have up to 50 meV left. The size correction (after Kumagai and Oba) uses a static permittivity taken as 79 to over 200 by axis. In our DFT code's perturbation theory with r²SCAN a polar vibration is imaginary, at 36i cm⁻¹, perhaps only for want of k-points, and that vibration is taken as real and very soft. That functional gives this crystal a direct gap of only 0.33 eV, so the permittivity is a rough one, from a coarse k-mesh that avoids the points of high symmetry. Of two sites it is on the one that is lowest at a charge of +1, by 1.72 eV in PBEsol. Its other charges were started only there, and on another site its levels may differ. Of the five sites that Ir has, only three were calculated.", "The defect's levels aren't settled, since the perfect crystal itself gains by the distortion that the defect sets off.", "What follows is what came out all the same, and none of it is settled. Started from the distortion around one of the defect's states, the perfect supercell falls by 0.14 eV in PBEsol, and each state's energy may hold a gain of that kind. As the Fermi level rises through the gap, the defect's charge goes from +1 to −1. (+1/−1) lies 0.32 eV above the valence-band top and 0.11 eV below the conduction-band bottom. It takes more than one electron at once (negative U), and there the charge 0 lies 0.11 eV higher by a hydrogen-like estimate.", "At a charge of +1, its 6 nearest Ge (at first 2.43 to 2.64 Å away) move by up to 0.3 Å outwards and 0.2 Å inwards, and its 2 nearest Ir (at first 2.92 Å away) move about 0.05 Å inwards. At a charge of −1, its 6 nearest Ge (at first 2.43 to 2.64 Å away) move by up to 0.3 Å outwards and 0.4 Å inwards, and its 2 nearest Ir (at first 2.92 Å away) move by under 0.05 Å on average.", "Formation energy, not settled: 0.15 eV with the Fermi level in mid-gap (−0.07 eV at the valence-band top and 0.14 eV at the conduction-band bottom), under the conditions of growth that favour the defect most, with a chemical potential, counted from the element at 0 K, of −0.80 eV for Ir, in equilibrium with elemental Ge. Under the conditions that favour it least, it costs 0.65 eV more. Where the energy is below zero, the defect would form until it had moved the Fermi level.", "It didn't settle on every site, so a lower one may have been missed.", "The remaining notes are on the crystal's structure and ground state.", "Learned potentials relaxed some other structures of this formula and put them higher, and DFT didn't calculate them, so one may still be lower.", "The ground state's band edges weren't searched for again with spin–orbit coupling, so its gap with that may be too wide."]}, "run_times": {"this_property": ["Our DFT code, r²SCAN single point (36 atoms, 16 k-points): 34 s on 4 vCPUs (AMD EPYC).", "Our DFT code, HSE06 single point with band energies, 2 runs (36 atoms, 18 k-points): 4.2 min (bands at 2 k-points) and 5.1 min (bands at 3 k-points) on 32 vCPUs.", "Our DFT code, r²SCAN single point with band energies (36 atoms, 36 k-points, bands at 4 k-points): 79 s on 4 vCPUs (Intel Xeon).", "Our DFT code, r²SCAN DFPT permittivity and Born charges with their ground state (36 atoms, 16 k-points): 19 min on 16 vCPUs (AMD EPYC).", "Our DFT code, r²SCAN DFPT Γ-point phonons with their ground state (36 atoms, 16 k-points): 3.2 h on 16 vCPUs (AMD EPYC).", "pydefect, finite-size charge corrections, 12 runs: 2 to 4 s each on 4 vCPUs (AMD EPYC), summing to 41 s.", "Its runs, timed or not, include those on the perfect crystal, and any on an element, but not those behind its hull of competing phases."]}}